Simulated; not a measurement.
{"formula": "CdPdF6", "space_group": "R-3", "property": "point defect", "of": {"defect": "interstitial H"}, "method": {"name": "r²SCAN supercell at one k-point, searched from several starting structures in PBEsol, relaxed in VASP, given its energies by single points in our DFT code, corrected for its size, and set against HSE06's band edges", "program": "VASP 6.6.1 for the supercells' structures, with our DFT code for their energies, our DFT code for the band edges and the permittivity, and pydefect 0.10.1 for the correction", "known_error": "This sort of defect wasn't checked systematically, but donors' levels deeper than 0.1 eV were 0.4 eV from measured ones on average, and anion vacancies' 0.6 eV; formation energies were 0.5 eV off for Schottky and Frenkel pairs, nearly all in halides, and a like calculation of neutral oxygen vacancies was 0.8 eV off. All those tests but the oxygen vacancies' had VASP's energies for the supercells, and not our DFT code's. The cells weren't relaxed again in our DFT code, which would usually change the energies only slightly. A capture's relaxation and emission peak are more sensitive to that."}, "notes": ["Charges from +1 to −1 were calculated, in a supercell of 64 atoms whose images lie 10.2 Å apart. There, at one mean-value k-point, away from Γ, VASP relaxed twelve defect structures with PBEsol, and then, with r²SCAN, the best at each charge that the defect held. A relaxation stops, often at its first step in the second functional, once it is predicted to gain under 4 meV more in the first or 8 meV in the second, and that gain is counted. One that runs out of steps may have up to 50 meV left. The size correction (after Kumagai and Oba) uses a static permittivity of 5.4 to 6.2 by axis.", "The remaining notes are on the crystal's structure and ground state.", "In our tests on compounds of Rh, Ir, Pd, Pt or Au with oxygen or a halogen, the gap in r²SCAN was typically 30 to 50% narrower than HSE06's, which may itself be too wide."], "values": {"host_band_gap_eV": 4.08, "stable_charges": [1, 0, -1], "transition_levels": [{"charges": "+1/0", "above_valence_band_eV": 2.48, "below_conduction_band_eV": 1.6}, {"charges": "0/-1", "above_valence_band_eV": 3.41, "below_conduction_band_eV": 0.67}], "formation_energy_with_fermi_level_at_valence_band_top_eV": {"+1": -1.52, "0": 0.96, "-1": 4.37}, "formation_energy_with_fermi_level_in_mid_gap_eV": 0.52, "growth_for_these_energies": {"favours_the_defect": "most", "chemical_potentials_from_elements_at_0_K_eV": {"H": -1.83}, "in_equilibrium_with": ["solid CdF₂ from the Materials Project", "solid PdF₃ from our own calculations", "solid Cd(HF₂)₂ from OQMD"]}, "unpaired_electrons": {"+1": 0, "0": 1, "-1": 2}, "capture_of_a_carrier": {"charge_before": 0, "captures": "hole", "zero_phonon_line_eV": 2.48, "relaxation_energy_eV": null, "mean_phonon_energy_meV": null, "huang_rhys_factor": null, "classical_barrier_to_nonradiative_capture_eV": null, "emission_peak_if_radiative_eV": null, "emission_width_at_300_K_eV": null}}, "structure": {"cell": {"a": 5.085, "c": 14.476}, "sites": [["Cd", "3a", 0, 0, 0], ["Pd", "3b", 0, 0, 0.5], ["F", "18f", 0.0217, 0.3673, 0.0892]], "relaxed_in": "r²SCAN", "starting_structure": "a calculated one from the Materials Project"}, "ground_state": {"method": "r²SCAN", "program": "our DFT code", "energy_above_hull_meV_per_atom": 0, "magnetic_order": "none"}, "notes_on_the_results": {"notes": ["Aligned by the mean electrostatic potential, HSE06's valence-band top lies 1.27 eV below r²SCAN's, and its conduction-band bottom 0.51 eV above r²SCAN's, whose gap is 2.31 eV with the supercell's settings. Unless it is said below, a deep level stays put while those edges move, so its depth changes by that edge's shift.", "The formation energies and levels are from single points in our DFT code with r²SCAN, at the same k-point, on the structures that VASP relaxed: the perfect cell's and the defect's at charges of +1, 0 and −1. The elements' energies are our DFT code's too, as the chemical potentials are. The structures, the spins, the orbitals that decide which states count and the relaxation that follows a capture are VASP's. So are r²SCAN's own gap and band edges above, and the energy by which the perfect crystal traps a carrier, which therefore compares only roughly with the energies here.", "At a charge of +1, it has 2 F at 1.15 Å. At a charge of 0, with one unpaired electron and 73% of the atoms' spin on one Pd, it has 1 F at 1.00 Å. At a charge of −1, with two unpaired electrons and 72% of the atoms' spin on two Pd, it has 2 F at 1.10 to 1.20 Å.", "From H₂ gas at 1000 K and 1 bar, whatever else that would form, H⁺ costs −2.64 eV with the Fermi level at the valence-band top.", "At a charge of 0 the defect can capture a hole from the valence-band top, which frees 2.48 eV. The energy that the atoms then give to phonons is uncertain, since before they move the captured carrier may lie partly in a band, so it isn't given, and nor is what follows from it. Any error in HSE06's gap passes into these energies. The hole is taken from its band's edge, though by this method it first traps itself in this crystal, by 0.60 eV, which would lower the zero-phonon line by as much.", "H is bonded at −1 as it is at +1, so it isn't a hydride there, and the two electrons are on the host.", "F₂ and H₂ are taken as no richer than at 1000 K and 1 bar, and all else is at 0 K. Steam and hydrogen's other gaseous compounds are counted only as solids at 0 K, so in a crystal that hydrogen reduces easily the true formation energy is higher. With the Fermi level less than 1.52 eV above the valence-band top its energy is below zero, so it would form until it had pushed the Fermi level back.", "By this method, the last electron at a charge of −1 is bound hardly more deeply, if at all, than one that traps itself in the perfect crystal, which gains 0.93 eV with its self-interaction avoided. So it may belong or pass to the host, and that charge may not be stable. Each charge's spin was chosen at a k-point that splits degenerate levels, and in PBEsol unless another came close there, so a higher one may be the true one. Only its likeliest places were calculated, so a lower one may have been missed. Only the nearest neighbours are listed, so longer bonds may be left out. In such a compound of Pd, HSE06's gap may be too wide as well as too narrow, and the levels' depths err with it. The edges' error also passes into the formation energies of charged states, and of those with a shallow or localised carrier."]}, "run_times": {"this_property": ["Our DFT code, r²SCAN single point (8 atoms, 98 k-points): 5 s on 4 vCPUs (Intel Xeon).", "Our DFT code, HSE06 single point with band energies (8 atoms, 98 k-points, bands at 1 k-point): 40 s on 16 vCPUs (Intel Xeon).", "Our DFT code, r²SCAN single point with band energies (8 atoms, 196 k-points, bands at 4 k-points): 10 s on 4 vCPUs (Intel Xeon).", "Our DFT code, r²SCAN DFPT Γ-point phonons, permittivity and Born charges with their ground state (8 atoms, 162 k-points, further k-points of its own for the field's response): 20 s on 16 vCPUs (Intel Xeon).", "pydefect, finite-size charge corrections, 14 runs: 1 to 4 s each on 4 vCPUs (AMD EPYC), summing to 29 s.", "Our DFT code, r²SCAN single point, 4 runs (1 k-point): from 18 s (65 atoms, charged cell) to 33 s (65 atoms, spin-polarised, charged cell) on 4 vCPUs (Intel Xeon), summing to 1.7 min.", "Its runs, timed or not, include those on the perfect crystal, and any on an element, but not those behind its hull of competing phases."]}}